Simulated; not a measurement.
{"formula": "(N2H6)(C2O2N8)", "space_group": "P-1", "property": "refractive index and optical absorption", "method": {"name": "r²SCAN+rVV10 by independent particles, moved to HSE06's gap, without excitons, local fields, phonons or spin–orbit coupling", "program": "dft", "known_error": "In our tests on three crystals of molecules or rare-gas atoms the refractive index was 6 to 9% too high, partly because their relaxed cells are denser than the measured ones."}, "notes": ["Local fields, which are strong in a molecule or a molecular ion, would lower the index most along its bonds, and can halve the birefringence, though they hardly changed a carbonate's.", "The onsets rest on HSE06's gap, which is too narrow in such crystals, and leave out excitons, which lower a real edge and so take back much of that error, or reverse it. In our two tests, that gap lay 0.3 and 0.4 eV above the measured edge of absorption.", "Coordinates of k are in the reciprocal axes of the conventional cell.", "The remaining notes are on the crystal's structure and ground state.", "In a crystal of molecules, the gap in r²SCAN+rVV10 was typically 35 to 45% narrower than by G₀W₀ in our tests."], "structure": {"cell": {"a": 4.753, "b": 5.79, "c": 6.663, "alpha": 97.56, "beta": 91.82, "gamma": 110}, "sites": [["C", "2i", 0.0792, 0.4172, 0.0118], ["H", "2i", 0.2298, 0.7827, 0.449], ["H", "2i", 0.3992, 0.2072, 0.5655], ["H", "2i", 0.4822, 0.8547, 0.665], ["O", "2i", 0.1283, 0.2871, 0.6606], ["N", "2i", 0.1652, 0.2892, 0.8554], ["N", "2i", 0.177, 0.366, 0.1844], ["N", "2i", 0.3156, 0.159, 0.9312], ["N", "2i", 0.3201, 0.2089, 0.1287], ["N", "2i", 0.453, 0.8704, 0.5107]], "relaxed_in": "r²SCAN+rVV10", "starting_structure": "a measured one from the Crystallography Open Database"}, "values": {"refractive_index_at_long_wavelengths": 1.82, "electronic_permittivity": 3.33, "refractive_index_at_589_nm": 1.87, "refractive_index_at_589_nm_by_polarisation": {"at 52° from a": 1.52, "at 45° from b": 2.01, "at 30° from c": 2.03}, "birefringence_at_long_wavelengths": 0.465, "birefringence_at_589_nm": 0.506, "abbe_number": 24, "onset_of_direct_absorption_at_1_per_μm_eV": 4.49, "onset_above_band_gap_eV": 0.1, "onset_of_direct_absorption_at_10_per_μm_eV": 4.53, "direct_absorption_at_589_nm_per_μm": 0, "efficiency_of_an_ideal_solar_cell_0.5_μm_thick_by_direct_absorption_percent": 0.0}, "ground_state": {"method": "r²SCAN+rVV10", "program": "dft", "energy_above_hull_meV_per_atom": 458, "magnetic_order": "none"}, "notes_on_the_results": {"notes": ["Every transition is moved up by 0.95 eV, which makes the least direct gap 4.49 eV, as in HSE06. The band gap in HSE06 is 4.40 eV, and without phonons nothing is absorbed between the two.", "The transition across r²SCAN+rVV10's least direct gap, at the zone-boundary point k = (0.5, 0, −0.5), is allowed: its Kane energy 2|p|²/m is 1.34 eV, as a mean over polarisations.", "Some polarisation reaches 1 per μm at 4.49 eV, and at 5.27 eV all of them do, a spread of 0.78 eV. The first polarisation lies at 47° from c and the last at 50° from b, 81° apart.", "Up to 11 eV, the mean ε₂, smoothed by 0.1 eV, has 5 peaks, of which the lowest in energy and the most prominent are 3.2 at 4.8 eV, 3.8 at 6.1 eV, 1.8 at 7.0 eV and 2.0 at 8.5 eV."]}, "run_times": {"this_property": ["HSE06 single point with band energies (20 atoms, 36 k-points, bands at 6 k-points): 13 s on 16 vCPUs (AMD EPYC).", "r²SCAN+rVV10 single point with independent-particle optics (20 atoms, 96 k-points, 24-point k-mesh for the optics, 83 bands, k·p interpolation between the k-points): 14 s on 16 vCPUs (AMD EPYC).", "r²SCAN+rVV10 single point with independent-particle optics (20 atoms, 96 k-points, 1 k-point for the optics, 30 empty bands): 10 s on 16 vCPUs (AMD EPYC).", "Together these used 9.9 vCPU-minutes."]}}